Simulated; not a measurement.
{"material": "amorphous Si₀.₈Hf₀.₂O₂ on monolayer MoS₂", "family": "amorphous insulators on monolayer channels", "design": {"channel": "MoS2", "host": "Si", "guest": "Hf", "share": 0.2, "nitrogen": 0}, "what": "one periodic stack of amorphous Si₀.₈Hf₀.₂O₂ and monolayer MoS₂, with two interfaces", "formula": "Hf8Mo12H8O84S24Si32", "method": "A stack is periodic, with one perfect trigonal prismatic sheet of 12 formula units between the two faces of a film of the insulator. The film was melted and quenched alone by the learned potential PET-MAD, with every mass set to 25 u, and four hydrogens on each face, which extra anions balance (two H₂O in an oxide). Restraints kept it within 21 Å, the anions apart, and each hydrogen on an anion near its face. That potential, with D3's dispersion, laid the sheet on the film and set the stack's height. Then r²SCAN+rVV10 relaxed its atoms for up to about eight steps at Γ, and r²SCAN at one other k-point lined up the sheet and the film's middle by the potentials at their atoms. The insulator's edges are medians over 6 cells of the glass alone, which PET-MAD quenched and r²SCAN relaxed. They are from PBE0 with 1/ε∞ of exact exchange, in one snapshot of PET-MAD's zero-point and 300 K vibrations. The sheet is cut from the 2H crystal, as r²SCAN+rVV10 relaxes that. Its edges are the free sheet's in HSE06, each moved as spin–orbit coupling moves r²SCAN's. The code is our DFT code, but for the crystal, the spin–orbit shifts and the glass's ε∞, which are VASP's.", "check_against_measurements": {"summary": "This method failed its check, against 20 barriers for holes by photoemission on MoS₂ and WS₂ of one or more layers. A change of insulator was 1.31 eV off (root mean square), where 0.5 was allowed and predicting no change gives 1.28. The values were 1.0 eV off, and the worst, one each of TiO₂ and ZnO, 2.5 eV. Three changes of channel on silica were 0.95 eV off, against 0.57. Six conduction edges by internal photoemission were from 0.4 eV too low to 1.4 eV too high. These figures are from before hydrogen was tethered to the anions in the melt. The channel's gap, which the barrier for electrons subtracts, is unchecked, as are the density, the permittivity and the bonds.", "properties": {}}, "caveats": ["The barriers rest on the dipoles of the film's faces, which the potential and the assumed amount of hydrogen set, and the standard errors leave that out. The potential feels no long-range field, and nothing keeps a film unpolarised. So a stack's barriers are for the film's middle, between faces whose own can differ by 2 eV. An insulator that is grown on a sheet may meet it quite differently, and its screening of the sheet's gap isn't included.", "A stack has a gap if r²SCAN gives it over 0.3 eV at its one k-point. The others are averaged in, and the mean is unsound if they are the majority.", "By our own rule, a cell is partly crystallised if its cations' strongest Bragg peak is over half a perfect crystal's. Glassy ones have 0.15 to 0.4 of it, and some lie between.", "The hybrid's gaps of these glasses can miss those of real films by about 2 eV either way. Silica's is 9.9 eV against a measured 8.9 (Afanas'ev and Stesmans, 2000).", "The quick quench leaves defects in some films, such as molecules of water, or silicon with under four anions."], "against_photoemission": "This very pair wasn't compared. In the check's SiO₂ on monolayer MoS₂, the insulator's conduction edge over the channel's valence edge is 1.41 eV above one group's measured value. In the check's SiO₂ on multilayer MoS₂, the insulator's conduction edge over the channel's valence edge is 0.97 eV above one group's measured value. This design may miss by another amount.", "this_stack": {"electron_barrier_ev": 3.422, "hole_barrier_ev": 3.447, "r2scan_gap_at_one_k_point_ev": 2.101}, "mean_of_all_stacks": {"electron_barrier_ev": 3.013, "hole_barrier_ev": 3.854, "percent_with_a_gap": 100.0}, "partly_crystallised": false, "strongest_bragg_peak_of_the_cations": 0.187, "closest_pair_across_without_hydrogen": {"atoms": "S–Si", "angstrom": 2.38}, "hydrogens_on_no_anion": 0, "oxygens_with_two_or_more_hydrogens": 0, "silicons_with_under_four_anions": 1, "quench_ps": 14.4, "structure_from_learned_potential": {"lattice_angstrom": [[11.0, 0.0, 0.0], [-5.5, 9.526, 0.0], [0.0, 0.0, 27.095]], "sites_fractional": [["Mo", 0.1425, 0.6418, 0.0665], ["S", 0.8094, 0.3082, 0.0089], ["S", 0.8107, 0.3092, 0.1237], ["Mo", 0.3097, 0.9747, 0.0666], ["S", 0.9766, 0.6415, 0.009], ["S", 0.9762, 0.6414, 0.1238], ["Mo", 0.1438, 0.1414, 0.066], ["S", 0.8109, 0.8075, 0.0086], ["S", 0.8098, 0.8074, 0.1236], ["Mo", 0.3099, 0.475, 0.0663], ["S", 0.9764, 0.1408, 0.0087], ["S", 0.9754, 0.1399, 0.1223], ["Mo", 0.475, 0.8072, 0.0669], ["S", 0.1434, 0.4756, 0.0089], ["S", 0.1428, 0.4749, 0.1234], ["Mo", 0.477, 0.3086, 0.066], ["S", 0.1434, 0.9743, 0.0089], ["S", 0.1429, 0.9754, 0.1237], ["Mo", 0.6438, 0.6414, 0.0659], ["S", 0.3106, 0.3092, 0.0088], ["S", 0.3104, 0.3086, 0.1233], ["Mo", 0.81, 0.9729, 0.0661], ["S", 0.4765, 0.6423, 0.009], ["S", 0.4769, 0.6411, 0.1238], ["Mo", 0.6433, 0.1424, 0.0667], ["S", 0.3088, 0.8078, 0.0094], ["S", 0.3086, 0.8081, 0.1242], ["Mo", 0.8101, 0.4752, 0.0663], ["S", 0.4767, 0.1413, 0.009], ["S", 0.4765, 0.1429, 0.1238], ["Mo", 0.9765, 0.8076, 0.0664], ["S", 0.6438, 0.4749, 0.0086], ["S", 0.6431, 0.4749, 0.1234], ["Mo", 0.9762, 0.308, 0.066], ["S", 0.6429, 0.9739, 0.0107], ["S", 0.6438, 0.9752, 0.1239], ["Si", 0.6506, 0.9781, 0.6752], ["O", 0.4735, 0.7788, 0.4332], ["O", 0.2738, 0.1587, 0.8926], ["Si", 0.9286, 0.7413, 0.6398], ["Si", 0.4637, 0.9607, 0.8647], ["O", 0.4288, 0.8654, 0.265], ["Si", 0.6525, 0.9181, 0.898], ["Si", 0.2237, 0.691, 0.5531], ["O", 0.7206, 0.674, 0.4244], ["O", 0.9826, 0.7091, 0.456], ["Si", 0.0326, 0.2499, 0.7108], ["O", 0.1789, 0.3439, 0.7383], ["Si", 0.5968, 0.4432, 0.7542], ["O", 0.5939, 0.4129, 0.4757], ["O", 0.2513, 0.5875, 0.2568], ["O", 0.7609, 0.9483, 0.6449], ["Si", 0.1863, 0.1724, 0.5121], ["O", 0.4156, 0.0783, 0.7711], ["O", 0.1973, 0.0325, 0.5045], ["O", 0.0327, 0.3339, 0.3191], ["O", 0.0493, 0.9752, 0.3153], ["O", 0.5774, 0.2823, 0.3472], ["O", 0.844, 0.0551, 0.8085], ["O", 0.6205, 0.1773, 0.4297], ["O", 0.2964, 0.7212, 0.3435], ["O", 0.5869, 0.9386, 0.833], ["O", 0.6808, 0.6026, 0.7729], ["O", 0.5172, 0.1278, 0.8608], ["O", 0.6728, 0.4004, 0.712], ["O", 0.805, 0.9876, 0.46], ["O", 0.6275, 0.5438, 0.3386], ["O", 0.441, 0.415, 0.7413], ["O", 0.0692, 0.5554, 0.545], ["O", 0.4938, 0.6596, 0.6087], ["O", 0.3374, 0.574, 0.7832], ["Hf", 0.7823, 0.6115, 0.483], ["Si", 0.1986, 0.0092, 0.3385], ["O", 0.3128, 0.8788, 0.8384], ["O", 0.9569, 0.1426, 0.3875], ["Si", 0.3123, 0.9113, 0.7786], ["O", 0.4053, 0.4153, 0.4126], ["O", 0.8892, 0.8518, 0.7758], ["O", 0.0744, 0.1653, 0.4719], ["O", 0.1297, 0.6098, 0.7415], ["Si", 0.0474, 0.6982, 0.7414], ["O", 0.3423, 0.6198, 0.6908], ["O", 0.2899, 0.9923, 0.294], ["Si", 0.8284, 0.698, 0.8014], ["Hf", 0.4462, 0.3601, 0.3483], ["O", 0.011, 0.9104, 0.6327], ["O", 0.8646, 0.8728, 0.2428], ["Si", 0.7479, 0.6765, 0.3652], ["O", 0.2648, 0.681, 0.6094], ["O", 0.0936, 0.0804, 0.8163], ["O", 0.6716, 0.7897, 0.901], ["O", 0.2873, 0.1549, 0.3648], ["O", 0.8207, 0.6985, 0.8598], ["Si", 0.3167, 0.4189, 0.772], ["Si", 0.9073, 0.1885, 0.3389], ["O", 0.9822, 0.0888, 0.7286], ["Si", 0.4403, 0.0042, 0.2883], ["O", 0.4927, 0.5843, 0.4898], ["Si", 0.9552, 0.0167, 0.7824], ["Si", 0.7453, 0.9974, 0.513], ["Si", 0.0127, 0.8012, 0.4066], ["O", 0.3233, 0.6744, 0.5134], ["O", 0.6733, 0.133, 0.6665], ["O", 0.9082, 0.7005, 0.363], ["Si", 0.9586, 0.0555, 0.4344], ["O", 0.7565, 0.7058, 0.5369], ["O", 0.5001, 0.9083, 0.9147], ["Si", 0.6984, 0.033, 0.7871], ["O", 0.458, 0.1128, 0.5265], ["O", 0.5001, 0.0173, 0.3492], ["O", 0.8672, 0.4069, 0.6174], ["O", 0.4892, 0.6767, 0.2997], ["Si", 0.5516, 0.1879, 0.8039], ["O", 0.2959, 0.3421, 0.8247], ["Si", 0.8901, 0.9306, 0.2992], ["Hf", 0.371, 0.8549, 0.3984], ["O", 0.2427, 0.8465, 0.5483], ["Hf", 0.693, 0.7729, 0.593], ["Si", 0.4522, 0.4298, 0.4686], ["O", 0.5796, 0.3433, 0.8021], ["O", 0.7631, 0.6904, 0.6417], ["O", 0.3351, 0.3125, 0.5039], ["O", 0.926, 0.3072, 0.723], ["O", 0.7297, 0.1341, 0.519], ["O", 0.1603, 0.8612, 0.7559], ["O", 0.8692, 0.0669, 0.2974], ["O", 0.3766, 0.8224, 0.7533], ["Si", 0.4718, 0.719, 0.4879], ["Si", 0.9216, 0.5149, 0.5716], ["O", 0.9907, 0.9338, 0.4183], ["Si", 0.3072, 0.9779, 0.5105], ["O", 0.7708, 0.2023, 0.3499], ["O", 0.4958, 0.8706, 0.6545], ["O", 0.9799, 0.6892, 0.6878], ["Hf", 0.6389, 0.2438, 0.4984], ["Hf", 0.1811, 0.3875, 0.2703], ["O", 0.0751, 0.2251, 0.8881], ["O", 0.9297, 0.6365, 0.7838], ["O", 0.1315, 0.1716, 0.5666], ["Si", 0.3648, 0.7107, 0.2913], ["O", 0.7721, 0.0788, 0.9079], ["O", 0.3298, 0.3595, 0.2934], ["Si", 0.6263, 0.1837, 0.3703], ["O", 0.5967, 0.8459, 0.5219], ["O", 0.8029, 0.4493, 0.5266], ["O", 0.0386, 0.239, 0.652], ["O", 0.088, 0.2648, 0.2146], ["O", 0.8376, 0.9832, 0.5575], ["Hf", 0.9827, 0.0677, 0.6138], ["O", 0.1698, 0.8775, 0.3787], ["O", 0.7694, 0.8204, 0.337], ["O", 0.6842, 0.1734, 0.7845], ["O", 0.5512, 0.1389, 0.2574], ["Si", 0.1878, 0.2031, 0.8554], ["Si", 0.3996, 0.7058, 0.6401], ["O", 0.3274, 0.9204, 0.4584], ["Hf", 0.7902, 0.3285, 0.6825], ["Si", 0.295, 0.6542, 0.7426], ["O", 0.9516, 0.6661, 0.5918], ["O", 0.6639, 0.9569, 0.7345], ["H", 0.9252, 0.8408, 0.23], ["H", 0.6104, 0.1239, 0.235], ["H", 0.5821, 0.7395, 0.3121], ["H", 0.0073, 0.1724, 0.2166], ["H", 0.7621, 0.7328, 0.8768], ["H", 0.8684, 0.1109, 0.8979], ["H", 0.3673, 0.1789, 0.8842], ["H", 0.1117, 0.2829, 0.9171]]}, "structure_after_r2scan": {"lattice_angstrom": [[11.0, 0.0, 0.0], [-5.5, 9.526, 0.0], [0.0, 0.0, 27.095]], "sites_fractional": [["Mo", 0.14, 0.5962, 0.0642], ["S", 0.8073, 0.2644, 0.0073], ["S", 0.8071, 0.2628, 0.1228], ["Mo", 0.3075, 0.9291, 0.0646], ["S", 0.9726, 0.5957, 0.0069], ["S", 0.9744, 0.5961, 0.1224], ["Mo", 0.1409, 0.0958, 0.0648], ["S", 0.8078, 0.7611, 0.0069], ["S", 0.8071, 0.7618, 0.1225], ["Mo", 0.3069, 0.4289, 0.0649], ["S", 0.9745, 0.0953, 0.0071], ["S", 0.9728, 0.0943, 0.1218], ["Mo", 0.4717, 0.7605, 0.0642], ["S", 0.1399, 0.4281, 0.0068], ["S", 0.1399, 0.4308, 0.1216], ["Mo", 0.4735, 0.2628, 0.065], ["S", 0.1407, 0.9292, 0.007], ["S", 0.1409, 0.929, 0.1224], ["Mo", 0.6401, 0.596, 0.0648], ["S", 0.3072, 0.2627, 0.0074], ["S", 0.307, 0.2626, 0.1227], ["Mo", 0.8083, 0.9278, 0.0645], ["S", 0.4729, 0.5941, 0.0069], ["S", 0.473, 0.5959, 0.1225], ["Mo", 0.6406, 0.0979, 0.0647], ["S", 0.3056, 0.7619, 0.0067], ["S", 0.3066, 0.7618, 0.1222], ["Mo", 0.807, 0.4295, 0.0651], ["S", 0.4735, 0.0971, 0.0071], ["S", 0.4736, 0.0959, 0.1226], ["Mo", 0.9738, 0.7623, 0.0648], ["S", 0.6402, 0.4294, 0.0072], ["S", 0.6401, 0.4295, 0.1227], ["Mo", 0.9729, 0.262, 0.0647], ["S", 0.6416, 0.9296, 0.0084], ["S", 0.64, 0.9285, 0.1217], ["Si", 0.6521, 0.9951, 0.6736], ["O", 0.4722, 0.7866, 0.4316], ["O", 0.2761, 0.1732, 0.8919], ["Si", 0.9252, 0.752, 0.6418], ["Si", 0.4732, 0.9694, 0.8626], ["O", 0.4298, 0.8789, 0.2627], ["Si", 0.6512, 0.9234, 0.9209], ["Si", 0.224, 0.7057, 0.5521], ["O", 0.7209, 0.6872, 0.4266], ["O", 0.9823, 0.7205, 0.458], ["Si", 0.0355, 0.2643, 0.7106], ["O", 0.182, 0.3605, 0.7374], ["Si", 0.5978, 0.4567, 0.7565], ["O", 0.594, 0.4256, 0.4773], ["O", 0.2556, 0.5975, 0.2535], ["O", 0.7623, 0.964, 0.6434], ["Si", 0.1879, 0.1835, 0.512], ["O", 0.4155, 0.0939, 0.7728], ["O", 0.2045, 0.0485, 0.5003], ["O", 0.0363, 0.3452, 0.3171], ["O", 0.0492, 0.9837, 0.317], ["O", 0.5773, 0.2924, 0.347], ["O", 0.8411, 0.0698, 0.8081], ["O", 0.6275, 0.1957, 0.4297], ["O", 0.3069, 0.7324, 0.3405], ["O", 0.575, 0.9446, 0.8252], ["O", 0.682, 0.6166, 0.7747], ["O", 0.5258, 0.1383, 0.8612], ["O", 0.6743, 0.415, 0.714], ["O", 0.8052, 0.0005, 0.4592], ["O", 0.6245, 0.5547, 0.3411], ["O", 0.4426, 0.4296, 0.7432], ["O", 0.0689, 0.5695, 0.5453], ["O", 0.4935, 0.6737, 0.6084], ["O", 0.3382, 0.5907, 0.7827], ["Hf", 0.7825, 0.6245, 0.4851], ["Si", 0.1982, 0.0168, 0.34], ["O", 0.3156, 0.8926, 0.8394], ["O", 0.9623, 0.1581, 0.3876], ["Si", 0.3129, 0.9265, 0.7801], ["O", 0.4038, 0.4248, 0.4142], ["O", 0.8895, 0.8675, 0.7768], ["O", 0.0734, 0.1776, 0.4731], ["O", 0.1279, 0.6241, 0.7427], ["Si", 0.0466, 0.7136, 0.744], ["O", 0.3398, 0.6355, 0.6901], ["O", 0.2901, 0.9993, 0.2959], ["Si", 0.8284, 0.715, 0.8032], ["Hf", 0.4447, 0.3682, 0.3504], ["O", 0.006, 0.9209, 0.6342], ["O", 0.8627, 0.8833, 0.2443], ["Si", 0.7465, 0.6874, 0.3675], ["O", 0.2666, 0.6989, 0.6084], ["O", 0.0906, 0.0964, 0.818], ["O", 0.6685, 0.7955, 0.9112], ["O", 0.2881, 0.1626, 0.3664], ["O", 0.8193, 0.7179, 0.8616], ["Si", 0.3171, 0.435, 0.7725], ["Si", 0.9112, 0.2015, 0.3385], ["O", 0.9851, 0.1041, 0.7292], ["Si", 0.4418, 0.0153, 0.2884], ["O", 0.4944, 0.5982, 0.4906], ["Si", 0.9536, 0.0325, 0.7834], ["Si", 0.7465, 0.0106, 0.5125], ["Si", 0.0118, 0.8118, 0.4083], ["O", 0.3226, 0.6867, 0.5124], ["O", 0.6756, 0.1501, 0.6643], ["O", 0.9061, 0.7095, 0.3652], ["Si", 0.9603, 0.0691, 0.4344], ["O", 0.7587, 0.7216, 0.538], ["O", 0.4984, 0.9182, 0.9154], ["Si", 0.6949, 0.0451, 0.7858], ["O", 0.4622, 0.128, 0.5266], ["O", 0.504, 0.0284, 0.3493], ["O", 0.8703, 0.4204, 0.619], ["O", 0.5002, 0.6937, 0.2915], ["Si", 0.5549, 0.201, 0.8049], ["O", 0.2924, 0.3587, 0.8255], ["Si", 0.8901, 0.9403, 0.3006], ["Hf", 0.3702, 0.8628, 0.3964], ["O", 0.2427, 0.8607, 0.5459], ["Hf", 0.6931, 0.7866, 0.5942], ["Si", 0.4523, 0.4425, 0.4701], ["O", 0.5812, 0.3566, 0.8042], ["O", 0.7593, 0.7004, 0.6424], ["O", 0.3345, 0.3279, 0.506], ["O", 0.9279, 0.3206, 0.7226], ["O", 0.7336, 0.149, 0.5187], ["O", 0.1598, 0.8766, 0.7578], ["O", 0.8707, 0.0768, 0.2984], ["O", 0.3741, 0.8388, 0.7515], ["Si", 0.4718, 0.732, 0.4873], ["Si", 0.9226, 0.5281, 0.5731], ["O", 0.993, 0.947, 0.419], ["Si", 0.3133, 0.9935, 0.5086], ["O", 0.7748, 0.2161, 0.3497], ["O", 0.4975, 0.8865, 0.6529], ["O", 0.9751, 0.7017, 0.6906], ["Hf", 0.6427, 0.2586, 0.4986], ["Hf", 0.184, 0.3969, 0.268], ["O", 0.0775, 0.2407, 0.8913], ["O", 0.931, 0.6534, 0.7871], ["O", 0.133, 0.1741, 0.5671], ["Si", 0.371, 0.7222, 0.2871], ["O", 0.7696, 0.0854, 0.912], ["O", 0.3299, 0.3737, 0.2962], ["Si", 0.6299, 0.1964, 0.3701], ["O", 0.5959, 0.8609, 0.5208], ["O", 0.8028, 0.462, 0.5283], ["O", 0.0417, 0.2523, 0.6517], ["O", 0.104, 0.2688, 0.2134], ["O", 0.8383, 0.996, 0.5569], ["Hf", 0.9824, 0.0798, 0.6142], ["O", 0.1692, 0.8841, 0.3801], ["O", 0.7703, 0.831, 0.3389], ["O", 0.6862, 0.1899, 0.7819], ["O", 0.5516, 0.153, 0.2585], ["Si", 0.1876, 0.2192, 0.8567], ["Si", 0.3997, 0.7212, 0.6395], ["O", 0.342, 0.939, 0.4573], ["Hf", 0.7907, 0.3427, 0.684], ["Si", 0.2942, 0.6705, 0.7423], ["O", 0.9517, 0.6784, 0.594], ["O", 0.6692, 0.9745, 0.732], ["H", 0.8629, 0.7985, 0.2364], ["H", 0.6014, 0.1387, 0.232], ["H", 0.5867, 0.7518, 0.309], ["H", 0.0469, 0.1699, 0.2072], ["H", 0.7591, 0.7471, 0.8798], ["H", 0.8645, 0.1128, 0.9014], ["H", 0.368, 0.1896, 0.883], ["H", 0.1163, 0.3142, 0.9158]]}, "definitions": "The barrier for holes is the channel's valence edge less the insulator's, and that for electrons is the insulator's conduction edge less the channel's. By our own rule, the glass's valence edge passes over one filled level for every 20 anions, which in oxides usually puts it 0.2 to 0.7 eV under the highest, and with nitrogen can put it further. Its conduction edge passes over up to as many empty levels that are spread over fewer than ten atoms.", "run_times": ["r²SCAN and HSE06 on the channel in our DFT code, 2 runs (3 to 12 atoms): 8 to 30 s each on 16 vCPUs (AMD EPYC, Intel Xeon).", "melt, quench and vibrations of the glass with PET-MAD, 6 runs (105 atoms): 878 to 936 s each on 4 vCPUs (Intel Xeon).", "r²SCAN relaxation of the glass in our DFT code, 6 runs (105 atoms): 92 to 231 s each on 16 vCPUs (AMD EPYC, Intel Xeon).", "levels of the glass in our DFT code, once with HSE06 and twice with dielectric-dependent PBE0, 6 runs (105 atoms): 227 to 608 s each on 16 vCPUs (AMD EPYC, Intel Xeon).", "melt and quench of the film with PET-MAD, 16 runs (132 atoms): 794 to 2,226 s each on 4 vCPUs (AMD EPYC, Intel Xeon).", "relaxation of the sheet on the film with PET-MAD and D3, 16 runs (168 atoms): 414 to 734 s each on 4 vCPUs (AMD EPYC).", "r²SCAN+rVV10 relaxation of the stack in our DFT code, 16 runs (168 atoms): 65 to 199 s each on 16 vCPUs (AMD EPYC, Intel Xeon)."]}